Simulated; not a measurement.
{"formula": "V6FePt", "space_group": "Pm-3", "property": "electric field gradients and quadrupole couplings", "method": {"name": "r²SCAN", "program": "dft", "known_error": "In our tests on 74 crystals, none a known magnet or with a U, 83 quadrupole couplings lay typically 10% from the measured ones, but small ones can be far off, and in four salts with nearly degenerate d orbitals Fe's Mössbauer splittings were mostly 1.6 to 3 times too large."}, "notes": ["The gradients are for atoms at rest. Vzz is the tensor's principal value of largest size. A coupling is the size of eQVzz/h, for the isotope's tabulated quadrupole moment Q (Stone, IAEA, INDC(NDS)-0833, 2021).", "Spin–orbit coupling is left out, which can move the gradients at and beside Pt. In our tests it moved some heavy elements' by next to nothing, and Bi's in Bi₂Se₃ by over half.", "The gradients are those of the magnetic state, whose order, uneven filling of the orbitals or slight distortion can give a site a gradient or an asymmetry that the structure's symmetry forbids. Where it makes a site's atoms differ, the largest is given. An NQR line leaves out the hyperfine field of that order, which would split it.", "The remaining notes are on the crystal's structure and ground state.", "r²SCAN puts the magnetic metals Cr, Fe and Co too low in energy beside many of their compounds, so one that has been made can seem unstable, most of all where that element is among its competing phases.", "r²SCAN can give a metal moments that are too large, or that the real one lacks, and can choose the wrong order."], "values": {"sites": {"V": {"Vzz_1e21_V_per_m2": 2.12, "asymmetry": 0.08, "Vzz_axis": "along ⟨100⟩ (towards a neighbouring V)", "isotope": "51V", "quadrupole_coupling_size_MHz": 2.67, "highest_NQR_line_MHz": 0.572}, "Fe": {"Vzz_1e21_V_per_m2": 0.0}, "Pt": {"Vzz_1e21_V_per_m2": 0.0}}}, "structure": {"cell": {"a": 4.722}, "sites": [["V", "6f", 0.2445, 0, 0.5], ["Fe", "1a", 0, 0, 0], ["Pt", "1b", 0.5, 0.5, 0.5]], "relaxed_in": "r²SCAN", "starting_structure": "a guess, made by putting other elements into another crystal's structure, and relaxing or resizing it with learned potentials"}, "ground_state": {"method": "r²SCAN", "program": "dft", "energy_above_hull_meV_per_atom": 15, "magnetic_order": "antiferromagnetic"}, "notes_on_the_results": {"notes": ["Among the atoms of V, Vzz lies along 3 different directions.", "By Löwdin's projections, V's d orbitals hold 4.02 electrons, and dxy + dx²−y² − (dxz + dyz)/2 − dz² is −0.35, with z along the axis of Vzz. These counts move charge from anions to cations, so they compare only between sites with like neighbours, and to about 0.03 electron. A positive imbalance makes Vzz more positive, but uneven p orbitals, which aren't counted, often outweigh it."]}, "run_times": {"this_property": ["r²SCAN single point with electric field gradients, 2 runs (16 atoms, spin-polarised): 22 s (432 k-points) and 31 s (10×10×10 k-mesh) on 16 vCPUs (AMD EPYC).", "r²SCAN single point (16 atoms, 432 k-points, spin-polarised): 21 s on 16 vCPUs (AMD EPYC).", "Together these used 20 vCPU-minutes."]}}